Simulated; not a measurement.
{"formula": "Al2SiO5", "space_group": "Pnnm", "property": "infrared spectrum", "method": {"name": "r²SCAN, from the harmonic vibrations at Γ and the Born charges", "program": "dft", "known_error": "In our tests of r²SCAN on 200 measured infrared and Raman lines of 41 crystals, half of the frequencies were within 1.6% and nine in ten within 7%, soft ones worst, but no intensity was compared with a measurement."}, "notes": ["By symmetry, the optical modes are 14Ag + 14B1g + 10B2g + 10B3g, seen in Raman spectra alone; 8B1u + 14B2u + 14B3u, seen in infrared spectra alone; and 9Au, seen in neither.", "The lines are at their harmonic, transverse frequencies. Stability away from Γ wasn't calculated. Only some are described one by one, mostly the strongest. Intensities are areas, averaged over directions and for a mole of the formula as it's written. A relative one has the largest as 100, and is null where symmetry forbids the line. Brackets give the direction of the field that is absorbed. Only the main shares of the kinetic energy are given. A line with no motion named may still stretch bonds.", "The remaining notes are on the crystal's structure and ground state.", "The gap in r²SCAN is typically 20 to 30% too narrow, by our tests."], "caution": "Some of these results are doubtful; see the notes after them.", "values": {"infrared_active_lines": 36, "strongest_line_cm-1": 578, "its_intensity_km_per_mol": 957, "total_intensity_km_per_mol": 6184, "highest_polar_longitudinal_frequency_cm-1": 1088, "lines": [{"frequency_cm-1": 97, "symmetry": "B3g", "relative_intensity": null, "raman_active": true, "kinetic_energy": "O 87%", "motion": "turns SiO₄ groups"}, {"frequency_cm-1": 285, "symmetry": "B3u (∥ a)", "relative_intensity": 29, "raman_active": false, "kinetic_energy": "Al 54%, O 42%"}, {"frequency_cm-1": 419, "symmetry": "B2u (∥ b)", "relative_intensity": 46, "raman_active": false, "kinetic_energy": "O 55%, Al 39%"}, {"frequency_cm-1": 433, "symmetry": "B3u (∥ a)", "relative_intensity": 58, "raman_active": false, "kinetic_energy": "O 65%, Al 33%"}, {"frequency_cm-1": 578, "symmetry": "B1u (∥ c)", "relative_intensity": 100, "raman_active": false, "kinetic_energy": "O 56%, Al 44%", "motion": "stretches Al–O"}, {"frequency_cm-1": 645, "symmetry": "B2u (∥ b)", "relative_intensity": 73, "raman_active": false, "kinetic_energy": "O 74%, Al 22%", "motion": "stretches Al–O"}, {"frequency_cm-1": 863, "symmetry": "B3u (∥ a)", "relative_intensity": 68, "raman_active": false, "kinetic_energy": "O 66%, Si 32%", "motion": "stretches Si–O antisymmetrically"}, {"frequency_cm-1": 932, "symmetry": "B1u (∥ c)", "relative_intensity": 87, "raman_active": false, "kinetic_energy": "O 63%, Si 37%", "motion": "stretches Si–O antisymmetrically"}, {"frequency_cm-1": 968, "symmetry": "B2u (∥ b)", "relative_intensity": 73, "raman_active": false, "kinetic_energy": "O 65%, Si 32%", "motion": "stretches Si–O antisymmetrically"}, {"frequency_cm-1": 1115, "symmetry": "B1g", "relative_intensity": null, "raman_active": true, "kinetic_energy": "O 71%, Si 28%", "motion": "stretches Si–O antisymmetrically"}], "all_absorbing_lines_cm-1": [153, 200, 204, 236, 247, 285, 289, 307, 352, 356, 367, 388, 410, 419, 433, 452, 517, 519, 545, 563, 578, 601, 625, 645, 665, 670, 731, 776, 794, 863, 874, 923, 927, 932, 968, 973], "their_relative_intensities": [0, 1, 5, 0, 0, 29, 0, 8, 1, 12, 1, 9, 0, 46, 58, 14, 5, 4, 0, 2, 100, 3, 0, 73, 5, 1, 22, 7, 1, 68, 0, 0, 6, 87, 73, 4]}, "structure": {"cell": {"a": 7.791, "b": 7.897, "c": 5.558}, "sites": [["Al", "4e", 0, 0, 0.2418], ["Al", "4g", 0.1297, 0.3612, 0], ["Si", "4g", 0.2462, 0.7484, 0], ["O", "4g", 0.0773, 0.1371, 0], ["O", "4g", 0.1029, 0.5999, 0], ["O", "4g", 0.4247, 0.6376, 0], ["O", "8h", 0.2298, 0.8666, 0.2396]], "relaxed_in": "r²SCAN", "starting_structure": "a measured one from the Crystallography Open Database"}, "ground_state": {"method": "r²SCAN", "program": "dft", "energy_above_hull_meV_per_atom": 0, "magnetic_order": "none"}, "notes_on_the_results": {"notes": ["The second strongest line, at 932 cm⁻¹, is 87% as strong as the strongest, so a small error could make them change places.", "The Born charges, as means over directions and each element's atoms, are 2.93 for Al, 3.21 for Si and −1.81 for O."]}, "run_times": {"this_property": ["r²SCAN DFPT Γ-point phonons, permittivity and Born charges with their ground state (32 atoms, 24 k-points): 59 s on one H100 GPU."]}}